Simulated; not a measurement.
{"formula": "Rb2MnSnCl6", "space_group": "Fm-3m", "property": "relaxed structure and formation energy", "method": {"name": "r²SCAN+U+rVV10 (U = 1.7 eV on Mn)", "program": "dft", "known_error": "On oxides and halides with a U in our tests, it missed measured formation enthalpies by 0.03 eV per atom and volumes by 2% on average. Its competing phases and elements may have used any of our builds. Put on one zero, their energies agreed within 0.13 meV per atom in nine of ten, but about one magnetic run in fifty ended in another state."}, "notes": ["A learned potential took the relaxation's first steps, and DFT finished it. No distortion of lower symmetry was looked for, except any that an order of spins or orbitals brings, so the crystal may be unstable against one.", "The values with spin–orbit coupling rest on a further run, with no atom moved and the spins started along c. All the others leave it out.", "The hull is built from a list of measured and predicted phases of these elements, in the same method. Most of those were relaxed by a learned potential and then loosely by DFT, which in a few left the potential's cell as it was.", "The energies of the metals with a U, and of O₂, F₂ and Cl₂, each have a shift that is fitted to measured formation enthalpies.", "The formation energy is relative to bcc Rb, Mn's fitted energy, grey Sn and Cl₂'s fitted energy.", "Our list of phases has no other structure of this formula, so none was compared.", "Its gap is called direct or indirect in the zone of the magnetic cell, which is twice as large as the crystal's primitive cell and folds its bands.", "In our tests on five chlorides and bromides, the gap in r²SCAN with a U was up to 1.5 eV too narrow.", "r²SCAN+U+rVV10 can choose the wrong magnetic order, or give one to a crystal that really has none."], "values": {"formation_energy_eV_per_atom": -1.738, "energy_above_hull_meV_per_atom": 41, "band_gap_eV": 2.82, "gap_is_direct": false, "least_direct_gap_eV": 2.92, "density_g_per_cm3": 3.17, "volume_Å3_per_atom": 29.16, "magnetic_order": "antiferromagnetic", "kind_of_order_is_decided_in_this_method": true, "net_moment_μB_per_formula_unit": 0.0, "formation_energy_with_spin_orbit_eV_per_atom": -1.735, "band_gap_with_spin_orbit_eV": 2.78, "dimensions_of_bonding": 3, "is_polar": false, "nearest_neighbours_Å": {"Mn–Cl": 2.5, "Sn–Cl": 2.76, "Rb–Cl": 3.72}, "neighbours": {"Rb": "12 Cl at 3.72 Å [RbCl₁₂ cuboctahedron]", "Mn": "6 Cl at 2.50 Å [MnCl₆ octahedron]", "Sn": "6 Cl at 2.76 Å [SnCl₆ octahedron]", "Cl": "1 Mn at 2.50 Å, 1 Sn at 2.76 Å (Mn–Cl–Sn 180°) and 4 Rb at 3.72 Å"}, "lowest_mixture_of_other_formulas": [{"formula": "Rb4Mn3Cl10", "space_group": "I4/mmm", "share_of_atoms": 0.567, "formation_energy_eV_per_atom": -1.975, "structure_is_from": "Alexandria"}, {"formula": "RbSn2Cl5", "space_group": "I4/mcm", "share_of_atoms": 0.267, "formation_energy_eV_per_atom": -1.46, "structure_is_by_analogy": true}, {"formula": "RbSnCl3", "space_group": "P2_1/c", "share_of_atoms": 0.167, "formation_energy_eV_per_atom": -1.623, "structure_is_by_analogy": true}], "energy_above_that_mixture_meV_per_atom": 41}, "structure": {"cell": {"a": 10.526}, "sites": [["Rb", "8c", 0.25, 0.25, 0.25], ["Mn", "4a", 0, 0, 0], ["Sn", "4b", 0.5, 0.5, 0.5], ["Cl", "24e", 0.238, 0, 0]], "relaxed_in": "r²SCAN+U+rVV10 (U = 1.7 eV on Mn)", "before_relaxation": {"source": "a calculated one from the Alexandria database", "space_group": "Fm-3m", "cell": {"a": 10.668}, "sites": [["Rb", "8c", 0.25, 0.25, 0.25], ["Mn", "4a", 0, 0, 0], ["Sn", "4b", 0.5, 0.5, 0.5], ["Cl", "24e", 0.2366, 0, 0]]}}, "notes_on_the_results": {"notes": ["Through its 6 Cl, Mn shares corners with 6 Sn. Through its 6 Cl, Sn shares corners with 6 Mn. That count leaves out Rb.", "Occupations of the d shells' natural orbitals, out of 1 for each spin, with U = 1.7 eV on Mn: Mn, majority 1.00 × 3, 0.99 × 2 and minority 0.10 × 2, 0.03 × 3."]}, "run_times": {"relaxation_and_ground_state": ["The learned potential PET-OMat, first guess at the structure, which DFT may not use (10 atoms): 11 s on 4 vCPUs (AMD EPYC).", "r²SCAN+U+rVV10 single point, 4 runs (spin-polarised): from 5 s (10 atoms, 4×4×4 k-mesh, light settings) to 17 s (10 atoms, 3×3×3 k-mesh) on 4 vCPUs, summing to 39 s.", "r²SCAN+U+rVV10 single point (20 atoms, 32 k-points, spin-polarised, light settings): 4 s on 16 vCPUs (AMD EPYC).", "r²SCAN+U+rVV10 relaxation (10 atoms, 3×3×3 k-mesh, spin-polarised, 5 steps): 20 s on 4 vCPUs (Intel Xeon).", "r²SCAN+U+rVV10 relaxation, 3 runs (spin-polarised): from 5 s (10 atoms, 5×5×5 k-mesh, 2 steps) to 13 s (20 atoms, 64 k-points, 3 steps) on 16 vCPUs, summing to 26 s.", "r²SCAN+U+rVV10 single point with band energies, 3 runs (20 atoms, spin-polarised): from 9 s (16 k-points, bands at 8 k-points) to 23 s (64 k-points, bands at 24 k-points) on 16 vCPUs (Intel Xeon), summing to 51 s.", "r²SCAN+U+rVV10+SOC single point with band energies (20 atoms, 16 k-points, bands at 8 k-points): 49 s on 16 vCPUs (Intel Xeon).", "Together these used 39 vCPU-minutes."]}}